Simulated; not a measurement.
{"step": "MoCl4* → MoCl3* + Cl*", "covered_by": "Si*, 12 in the cell, or 10.7 a nm²", "face": "Mo(110)", "about": "Part of a network of reactions for the thermal atomic layer deposition of Mo on itself. The slab was cut from the crystal at rev-vdW-DF2's lattice (a = 3.149 Å), and is 6.7 Å thick, with its lowest 50% of atoms held. In rev-vdW-DF2's tests of this slab with Cl, CO and an adatom, a finer k-mesh than the energies' moved an energy of adsorption by up to 0.03 eV (1.5%), a wider cell (where the site was the same) by 0.02 eV (0.8%), and more held layers by 0.02 eV (0.9%), where the percentages are of those energies' mean size. ", "method": "Plane-wave PAW DFT in our DFT code. rev-vdW-DF2 made the structures and vibrations, from starts that learned potentials proposed, and r²SCAN+rVV10, optB88-vdW and RPBE are single points on those structures. optB88-vdW is close kin to rev-vdW-DF2, so their agreement shows little. RPBE has no dispersion, so it binds large fragments too weakly, to the slab and to each other. A star marks what is adsorbed. Energies are electronic, with no zero-point energy unless they say so. PET-MAD ran with D3 dispersion. The slab is Mo64, with its lowest 32 atoms held, in a cell of 1.12 nm² by 25 Å, with a dipole correction. Its k-mesh is 2×2 shifted for structures and 3×3 for energies, which are extrapolated from a Gaussian smearing of 0.2 eV. Each energy had a search for lower electronic states. rev-vdW-DF2's also tested for a magnet, and the other methods have spin only where it found one. In a bond or a structure the slab's atoms are marked (s) and the layer's (l), and z is from the slab's highest atom under the layer alone. Atoms count as bonded within 1.22 times the sum of their covalent radii plus 0.1 Å, and hollows of different stacking aren't told apart. Wavenumbers are with the slab held still, so by the reduced mass the stretch of a bond to one of its atoms is too low, by up to about half where that atom is much the lighter. The layer is held still too, so the stretch of a heavy atom's bond to one of its light atoms can be several times too low. The layer serves as the surface. Its atoms stay near their places in the lowest arrangement found in which all touch the slab, and none of the slab's moves by over about 1.8 Å. Each energy is taken against that layer alone. Whatever the equation names is added to the whole layer. Whether such a layer would form, or last at a process's temperature, isn't tested here. Each reactant and product is at its lowest found, in a cell of its own with the whole layer.", "the_layer_alone_in_rev-vdW-DF2": {"copies_by_their_bonds": {"Si to 4 Mo": 8, "Si to 3 Mo": 4}, "contacts_of_bonding_length_between_copies": {"Si–Si": 12}}, "search": "The learned potential PET-MAD began 18 scans and 40 guesses with the bonds half made, and refined the lowest. DFT tried 3 of its lowest paths, and a lower one may exist. Moves between sites are taken to be faster than the step.", "known_errors": ["Against 15 barriers of small molecules on Ru, Rh, Ir and NiAl, derived from measurements (three are those of functionals that match molecular beams, one of them RPBE), the mean absolute error was 0.41 eV (46% of the mean size) in rev-vdW-DF2, 0.50 (55%) in r²SCAN+rVV10, 0.35 (39%) in optB88-vdW and 0.16 (18%) in RPBE. On average rev-vdW-DF2 put the 7 from the gas 0.56 eV (77%) too low, the 5 splittings on the surface 0.29 eV (31%) too low and the 3 recombinations 0.28 eV (22%) too high. In rev-vdW-DF2, 29 differences between them of over 0.2 eV (0.87 on average) were 58% off, and 86% had the right sign. So rev-vdW-DF2 missed our pass mark (0.2 eV and 25%, with differences under 50% off and 85% right in sign). RPBE met it. Trends between faces are barely tested. No measured case had a halogen, a precursor or a large ligand, or was on Mo or a silicide.", "In all 26 whole reactions that were checked against tabulated enthalpies (of metal halides, carbonyls and RuO₄), all four methods put the way from the gaseous precursor to the film too far uphill, by a mean 1.6 to 1.9 eV a molecule (47% to 57% of the mean size). Their spread doesn't show this error, and how it's shared among the steps is unknown.", "That check is of clean faces. Among spectators only two values were checked, water's binding among O on Ru and CO's barrier to burning among O on Rh (with 0.44 of a layer, against the measured 0.5), and the mean absolute error was 0.18 eV (20% of the mean size) in rev-vdW-DF2, 0.33 (37%) in r²SCAN+rVV10, 0.18 (21%) in optB88-vdW and 0.27 (30%) in RPBE. These are too few for a pass.", "A lower arrangement may exist. A fragment that is no step's reactant has seldom had such a start.", "Of 161 random states and tops on covered faces, a search twice as long from another seed found one lower by over 0.1 eV for 29 (18%), by 1.12 eV at most, and only a higher one for 25. It found one for 1 of the 2 that had none.", "In 14 random cases with no spin in the narrower cells, VASP's r²SCAN+rVV10 gave the saddles' heights over their two ends within 0.008 eV of this program's on average (1.0% of their mean size), and 0.04 eV at worst."], "outcome": "The top is a saddle that was converged on DFT's forces, with a negative curvature along its mode. DFT relaxations from its two sides gave the structures before and after it. Those could stop at 0.05 eV/Å, so either may be a shelf and no true minimum.", "top_above_the_reactants_eV": {"covered": {"rev-vdW-DF2": 0.1, "r²SCAN+rVV10": 0.19, "optB88-vdW": 0.04, "RPBE": -0.02, "range": "0.21 eV, of values near zero (0.15 eV without RPBE)"}, "clean": {"rev-vdW-DF2": 0.17, "r²SCAN+rVV10": 0.18, "optB88-vdW": 0.17, "RPBE": 0.16}}, "top_above_the_free_molecule_eV": {"covered": {"rev-vdW-DF2": -2.23, "r²SCAN+rVV10": -2.28, "optB88-vdW": -2.21, "RPBE": -0.8, "range": "1.48 eV, 79% of their mean size (0.07 eV without RPBE)", "signs": "agree"}, "clean": {"rev-vdW-DF2": -5.58, "r²SCAN+rVV10": -5.73, "optB88-vdW": -5.47, "RPBE": -3.43}}, "rise_of_the_top_from_the_clean_face_eV": {"rev-vdW-DF2": 3.35, "r²SCAN+rVV10": 3.45, "optB88-vdW": 3.26, "RPBE": 2.63, "range": "0.82 eV, 26% of their mean size (0.19 eV without RPBE)", "signs": "agree"}, "rates": {"about": "By transition-state theory, at kT/h over the highest in free energy of the top and the two sides, with no tunnelling, diffusion or count of equivalent paths. Where two fragments meet, a constant is per site, and is to be multiplied by both coverages. The adsorbate's atoms vibrate harmonically on a rigid slab, with imaginary modes and those under 50 cm⁻¹ raised to that, which understates the entropy of what is loosely bound. They leave out the layer's own vibrations and the entropy of its arrangements. The products apart have no energy here, so no rise to them is counted.", "°C": [200, 300, 400], "forward": {"rev-vdW-DF2_zero_point_change_to_the_top_eV": -0.01, "rev-vdW-DF2_prefactor_over_the_top_at_300_°C_per_s": "3.7e+12", "log10_rate_constant_per_s": {"rev-vdW-DF2": [11.6, 11.8, 11.9], "r²SCAN+rVV10": [10.7, 11.0, 11.2], "optB88-vdW": [12.2, 12.3, 12.4], "RPBE": [12.8, 12.8, 12.8], "range": [2.1, 1.8, 1.6], "range_without_RPBE": [1.5, 1.3, 1.2]}}, "from_the_gas": {"about": "Of an ideal gas that is trapped at every collision, and then either leaves or takes this step, on 15 sites a nm².", "collisions_per_site_and_s_at_10_Pa": [5200.0, 4800.0, 4400.0], "log10_chance_per_collision": {"rev-vdW-DF2": [0.0, 0.0, 0.0], "r²SCAN+rVV10": [0.0, 0.0, 0.0], "optB88-vdW": [0.0, 0.0, 0.0], "RPBE": [0.0, 0.0, -0.2], "range": [0.0, 0.0, 0.2], "range_without_RPBE": [0.0, 0.0, 0.0]}}}, "in_rev-vdW-DF2": {"apart": {"MoCl4*": "Mo to 3 Si; Cl to 1 Si (×2)"}, "along_the_path": {"before": {"eV_against_the_top_on_the_structures_mesh": -0.01, "parting_Mo1–Cl2_Å": 2.79, "bonded": "Mo to 2 Si; Cl to 1 Si"}, "top": {"eV_against_the_top_on_the_structures_mesh": 0.0, "parting_Mo1–Cl2_Å": 3.05, "bonded": "Mo to 2 Si; Cl to 1 Si"}, "after": {"eV_against_the_top_on_the_structures_mesh": -0.34, "parting_Mo1–Cl2_Å": 4.39, "bonded": "Mo to 3 Si; Cl to 1 Si"}}, "at_the_top": {"bonds_to_the_slab_Å": {"Mo1–Si(l)": [2.52, 2.53], "Cl2–Si(l)": [2.12]}, "own_bonds_Å": {"Mo1–Cl3": 2.31, "Mo1–Cl4": 2.28, "Mo1–Cl5": 2.3}, "bader_charge_e": -0.87, "bader_charges_e": {"Mo1": 1.24, "Cl2": -0.7, "Cl3": -0.48, "Cl4": -0.47, "Cl5": -0.46}, "work_function_eV": {"the_layer_alone": 5.19, "with_it": 5.58}, "moment_of_the_cell_μB": 0.88, "wavenumbers_cm-1": "29i 48 55 67 83 88 96 125 131 146 179 302 333 346 380", "structure_Å": "Mo1 0.00 0.00 3.92; Cl2 -2.07 2.24 3.87; Cl3 -1.72 -0.95 5.14; Cl4 1.21 1.90 4.26; Cl5 1.50 -1.54 4.74; Si(l) -1.56 -0.33 1.97; Si(l) 1.37 -0.33 1.82; Si(l) -2.16 2.43 1.76"}}, "notes": ["Where a top lies below the reactants or the products, the barrier is only the rise to the higher of those."], "doubts": ["Some of these results are doubtful; see the notes after them."], "notes_on_the_results": {"doubts": ["In rev-vdW-DF2 4 of 5 starts of MoCl4* on the clean face didn't stay as they were. The lowest of those became MoCl2* + 2 Cl*, 0.98 eV below the given state, which may be short-lived.", "On PET-MAD 63 of 64 starts of MoCl4* on the clean face broke up, so it may split as it lands. Its state is only the lowest that stayed whole."]}, "run_times": ["a search for a fragment's layers with the learned potential PET-MAD (89 atoms): 1,412 s on 16 vCPUs (AMD EPYC).", "anneals by molecular dynamics, and relaxations with a learned potential, and not DFT (76 atoms): 113 s on one shared H100.", "relaxations with a learned potential, and not DFT (76 atoms): 1 s on one shared H100.", "rev-vdW-DF2 relaxation of a slab in our DFT code, 5 runs (76 atoms): 47 to 68 s each on 16 vCPUs (AMD EPYC, Intel Xeon).", "rev-vdW-DF2 single point on a slab in our DFT code, with a search for lower electronic states, 4 runs (76 to 81 atoms): 22 to 701 s each on 16 vCPUs (AMD EPYC, Intel Xeon).", "a search for a fragment's poses with the learned potential PET-MAD (81 atoms): 683 s on 16 vCPUs (AMD EPYC).", "a search for a step's saddles with the learned potential PET-MAD (81 atoms): 666 s on 16 vCPUs (AMD EPYC).", "rev-vdW-DF2 search for a saddle and its ends in our DFT code, with the learned potential PET-MAD choosing the steps (81 atoms): 2,280 s on 16 vCPUs (AMD EPYC).", "r²SCAN+rVV10 single point on a slab in our DFT code, with a search for lower electronic states, 2 runs (76 to 81 atoms): 166 to 770 s each on 16 vCPUs (AMD EPYC).", "optB88-vdW single point on a slab in our DFT code, with a search for lower electronic states, 2 runs (76 to 81 atoms): 41 to 477 s each on 16 vCPUs (AMD EPYC, Intel Xeon).", "RPBE single point on a slab in our DFT code, with a search for lower electronic states, 2 runs (76 to 81 atoms): 73 to 1,005 s each on 16 vCPUs (Intel Xeon).", "rev-vdW-DF2 force constants of an adsorbate by finite differences in our DFT code (81 atoms): 706 s on 16 vCPUs (AMD EPYC)."]}